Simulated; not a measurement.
{"formula": "PdRuF6", "space_group": "R-3", "property": "phonon spectrum", "method": {"name": "harmonic phonons by finite displacements in r²SCAN", "program": "The DFT code for the forces and phonopy 4.13 for the dynamical matrices, with our own scripts for the force constants, their interpolation and the sums", "known_error": "In our tests of r²SCAN on magnetic insulators, mostly with a U, the highest optical frequency at Γ, without any longitudinal shift, was typically 1% from the measured one and at worst 35% (17 crystals), and the entropy, which lacks the spins' part, up to 22% too low (4). Those tests had phonopy's usual interpolation, and not this one, which hasn't been tested against measurement. It's least sure for the softest sound waves, which it can make too stiff or too soft, and so for the displacements, above all in layers, chains or molecules."}, "notes": ["The force constants are from frozen waves at 8 distinct wavevectors, on a superlattice that is at least 10 Å across. One further wave was calculated apart, and the interpolation doesn't use it.", "Its magnetic state has less symmetry than its space group, as has any distortion that comes with it, which can split modes, and where it makes two kinds of one named point, the softer is listed.", "The LO–TO splitting is from Born charges and ε∞ found by perturbation theory with PBEsol+U, on the crystal as relaxed in PBEsol+U, with a U of 3.5 eV on Pd and 3.5 eV on Ru, so the longitudinal modes and the highest frequency are less sure than the rest.", "The optical frequencies at Γ are without the shift of the longitudinal modes.", "The sums over the modes are given whether or not the crystal survives to each temperature, and leave out anharmonicity, thermal expansion and the spins' part.", "An instability between the calculated wavevectors could be missed, as could a weak one to a uniform strain.", "The Debye temperature is that of a Debye spectrum with the same mean frequency, and can lie far from the usual one, which rests on the sound waves.", "Wavevectors q are in the reciprocal axes of the conventional cell.", "The remaining notes are on the crystal's structure and ground state.", "r²SCAN can choose the wrong magnetic order, or give one to a crystal that really has none."], "caution": "The crystal's structure or ground state is in some doubt; see the notes after the results.", "values": {"has_imaginary_modes": false, "highest_frequency_cm-1": 647, "optical_frequencies_at_gamma_cm-1": [130, 132, 160, 164, 176, 204, 210, 212, 255, 256, 272, 288, 330, 351, 369, 427, 525, 540, 548, 559, 573], "highest_longitudinal_frequency_at_gamma_cm-1": 647, "frequencies_at_zone_boundary_cm-1": {"q = (0, 1/2, 1)": [65, 66, 92, 104, 120, 147, 156, 168, 175, 221, 230, 231, 267, 269, 291, 330, 356, 374, 486, 527, 551, 557, 573, 579], "q = (1/2, 0, 1/2)": [80, 88, 96, 100, 104, 119, 141, 165, 192, 213, 224, 258, 277, 291, 311, 319, 326, 347, 427, 543, 543, 559, 579, 596], "q = (0, 0, 3/2)": [80, 89, 94, 100, 119, 126, 152, 166, 199, 201, 208, 252, 290, 306, 311, 313, 325, 336, 423, 541, 541, 546, 578, 618]}, "dispersion_cm-1": {"(ζ, 0, 0)": {"ζ = 0": [0, 0, 0, 130, 132, 160, 165, 183, 204, 210, 212, 255, 256, 272, 288, 331, 352, 372, 427, 525, 540, 558, 573, 634], "ζ = 3/8*": [55, 68, 95, 110, 113, 135, 154, 166, 195, 205, 224, 254, 260, 297, 312, 313, 345, 350, 428, 541, 548, 549, 579, 602], "ζ = 3/4*": [54, 80, 99, 106, 120, 138, 154, 166, 197, 203, 220, 254, 266, 289, 306, 320, 329, 369, 426, 524, 547, 556, 573, 617], "ζ = 9/8*": [55, 67, 96, 108, 118, 147, 154, 158, 197, 204, 215, 254, 272, 295, 308, 324, 339, 344, 424, 539, 544, 550, 578, 612], "ζ = 3/2": [65, 71, 90, 98, 113, 152, 153, 164, 175, 214, 233, 235, 269, 272, 293, 328, 358, 376, 420, 529, 551, 561, 572, 580]}, "(ζ, ζ, 0)": {"ζ = 0": [0, 0, 0, 130, 132, 161, 165, 181, 204, 211, 212, 255, 256, 272, 288, 330, 355, 370, 427, 525, 543, 559, 573, 631], "ζ = 1/6*": [32, 63, 71, 113, 127, 149, 156, 166, 195, 202, 227, 255, 258, 288, 305, 318, 346, 355, 430, 535, 546, 557, 577, 609], "ζ = 1/4*": [49, 88, 97, 104, 116, 134, 151, 152, 197, 208, 227, 253, 259, 297, 308, 314, 340, 352, 440, 538, 546, 563, 577, 592], "ζ = 1/3*": [66, 84, 88, 119, 123, 128, 144, 150, 194, 218, 224, 246, 265, 291, 297, 319, 349, 356, 458, 531, 550, 569, 572, 581], "ζ = 1/2": [65, 66, 92, 104, 120, 147, 156, 168, 175, 221, 230, 231, 267, 269, 291, 330, 356, 374, 486, 527, 551, 557, 573, 579]}, "(0, 0, ζ)": {"ζ = 0": [0, 0, 0, 130, 132, 160, 172, 181, 205, 211, 212, 255, 256, 272, 288, 337, 351, 369, 427, 525, 541, 550, 573, 647], "ζ = 3/8*": [24, 25, 33, 128, 128, 160, 170, 176, 203, 210, 212, 255, 260, 276, 290, 335, 348, 366, 427, 526, 541, 549, 574, 643], "ζ = 3/4*": [47, 50, 66, 118, 122, 158, 161, 168, 201, 208, 210, 254, 272, 285, 297, 328, 341, 356, 426, 530, 542, 549, 575, 633], "ζ = 9/8*": [68, 73, 96, 105, 112, 144, 154, 166, 201, 202, 209, 252, 284, 298, 305, 319, 331, 344, 424, 536, 542, 548, 577, 622], "ζ = 3/2": [80, 89, 94, 100, 119, 126, 152, 166, 199, 201, 208, 252, 290, 306, 311, 313, 325, 336, 423, 541, 541, 546, 578, 618]}}, "density_of_states": {"bin_width_cm-1": 40, "percent_of_modes": [1, 7, 11, 12, 7, 9, 9, 10, 8, 2, 3, 2, 0, 11, 8, 2, 0]}, "mean_frequency_cm-1": 288, "mean_frequency_by_element_cm-1": {"Pd": 156, "Ru": 272, "F": 312}, "debye_temperature_of_the_mean_frequency_K": 552, "widest_gap_cm-1": 44, "branch_groups": [{"branches": 18, "range_cm-1": [0, 376], "kinetic_energy_percent": {"F": 71, "Pd": 17, "Ru": 12}}, {"branches": 1, "range_cm-1": [420, 486], "kinetic_energy_percent": {"F": 99}}, {"branches": 5, "range_cm-1": [523, 647], "kinetic_energy_percent": {"F": 83, "Ru": 17}}], "zero_point_energy_meV_per_atom": 53.5, "vibrational_free_energy_meV_per_atom": {"50 K": 53, "100 K": 51, "200 K": 38, "298 K": 18, "600 K": -85, "1000 K": -279}, "vibrational_entropy_J_per_K_mol_atoms": {"50 K": 2.1, "100 K": 7.0, "200 K": 16.6, "298 K": 24.3, "600 K": 40.0, "1000 K": 52.3}, "isochoric_heat_capacity_J_per_K_mol_atoms": {"50 K": 4.3, "100 K": 10.2, "200 K": 17.4, "298 K": 20.7, "600 K": 23.7, "1000 K": 24.5}, "isochoric_specific_heat_at_298_K_J_per_g_K": 0.515, "mean_on_site_force_constant_N_per_m": {"Pd": 205, "Ru": 677, "F": 139}, "rms_displacement_along_one_axis_at_298_K_Å": {"Pd": 0.093, "Ru": 0.086, "F": 0.122}, "rms_displacement_along_one_axis_at_0_K_Å": {"Pd": 0.038, "Ru": 0.035, "F": 0.064}, "rms_displacement_by_axis_at_298_K_Å": {"Pd": {"c": 0.088, "perpendicular to c": 0.095}, "Ru": {"c": 0.08, "perpendicular to c": 0.088}, "F": {"c": 0.126, "perpendicular to c": 0.119}}}, "structure": {"cell": {"a": 5.048, "c": 14.259}, "sites": [["Pd", "3a", 0, 0, 0], ["Ru", "3b", 0, 0, 0.5], ["F", "18f", -0.0066, 0.3052, 0.579]], "relaxed_in": "r²SCAN", "starting_structure": "a calculated one, made by putting other elements into a structure from the Materials Project or the Crystallography Open Database and relaxing it with the learned potential PET-OMat"}, "ground_state": {"method": "r²SCAN", "program": "dft", "energy_above_hull_meV_per_atom": 0, "magnetic_order": "antiferromagnetic", "kind_of_order_is_decided_in_this_method": false}, "notes_on_the_results": {"notes": ["For the interpolation, each force constant, apart from the dipoles' part, which is summed by Ewald's method, is shared among its pair's periodic images, with weights that fall as the seventh power of their distance, and the shares are then adjusted to meet Born and Huang's conditions of rotational invariance and zero stress. That leaves the modes at the superlattice's own wavevectors as they were calculated.", "Calculated apart, the lowest mode is 17 cm⁻¹ at q = (0, 1/8, 1/4), where the interpolation gives 16.", "The zone's boundary is listed only where a wave doubles the cell. The softest mode there has 36% of its kinetic energy on Pd, 33% on Ru and 31% on F, and moves the atoms mostly perpendicular to c.", "The forces are those of its calculated antiferromagnetic order at 0 K.", "The dispersion's lines are in the reciprocal axes of the conventional cell, and run from Γ up to the wave that doubles the primitive cell. A point with * is interpolated, which is least sure for the lowest branches, and can make a real mode imaginary, or an imaginary one real. At ζ = 0 the longitudinal modes have their shift for that direction. The moments make some equivalent directions unlike. Each line is only one of those, and its indices don't say which.", "The remaining notes are on the crystal's structure and ground state.", "The magnetic order is undecided, since the states that were compared may fill their orbitals differently.", "In its magnetic order, a distortion strains the crystal by up to 0.4% and shifts atoms by up to 0.02 Å, which is averaged out in the structure that is given.", "Without a U, the gap in r²SCAN of a compound with moments on an open d shell can be several times too narrow.", "The ground state leaves out spin–orbit coupling, which is strong on Ru, and can change or remove the moments, and with them the order and any gap."]}, "run_times": {"this_property": ["r²SCAN single point, 137 runs (spin-polarised): from 26 s (16 atoms, 256 k-points) to 5.5 min (64 atoms, 64 k-points) on 16 vCPUs (AMD EPYC), summing to 3.2 h.", "PBEsol+U single point, 4 runs (16 atoms, spin-polarised): from 7 s (24 k-points, light settings) to 14 s (48 k-points) on 4 vCPUs (AMD EPYC), summing to 43 s.", "PBEsol+U single point (16 atoms, 192 k-points, spin-polarised): 19 s on 16 vCPUs (AMD EPYC).", "PBEsol+U search for the lowest filling of the orbitals, 2 runs (16 atoms, 12 k-points, spin-polarised, light settings): 4 to 31 s each on 4 vCPUs (AMD EPYC).", "PBEsol+U relaxation (16 atoms, 48 k-points, spin-polarised, 5 steps): 14 s on 16 vCPUs (AMD EPYC).", "PBEsol+U single point with band energies, 2 runs (16 atoms, 192 k-points, spin-polarised): 16 s (bands at 28 k-points) and 24 s (bands at 132 k-points) on 16 vCPUs (AMD EPYC).", "PBEsol+U DFPT permittivity and Born charges with their ground state (16 atoms, 72 k-points, further k-points of its own for the field's response, spin-polarised): 57 s on 16 vCPUs (AMD EPYC).", "phonopy, phonon spectrum and thermal properties from given force constants (8 atoms): 6 s on 4 vCPUs (AMD EPYC).", "phonopy, phonon spectrum and thermal properties from given force constants (8 atoms): 23 s on 1 vCPU (Intel Xeon).", "phonopy, phonon density of states from given force constants (8 atoms): 10 s on 1 vCPU (Intel Xeon).", "phonopy, phonon dispersion from given force constants (8 atoms): 1 s on 1 vCPU (Intel Xeon).", "Together these used 52 vCPU-hours."]}}